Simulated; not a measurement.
{"formula": "ZrRhSi", "space_group": "P-62m", "property": "Bader charges", "method": {"name": "r²SCAN, with Bader's analysis of the density", "program": "our DFT code", "known_error": "In our tests on over 100 crystals, our DFT code's and VASP's mean charges of an element differed by 0.01 e in the median, and by about 0.3 e at most, in perchlorates, where our DFT code's match a calculation with all the electrons."}, "notes": ["Sites are numbered by element in the order of the structure's list, and are given only where an element's atoms differ by 0.05 e or more.", "A Bader charge is not an oxidation state: in a salt it's usually smaller, and in an alloy it also counts how the atoms share the space.", "Our own script averages the atoms' charges, and gives any maximum of the density on a bond between two like atoms of a non-metal or metalloid to those atoms.", "Electrons between the atoms, as in an electride, count as an atom's unless the density has a maximum there."], "caution": "The crystal's structure or ground state is in some doubt; see the notes after the results.", "values": {"mean_charges_e": {"Zr": 1.63, "Rh": -1.06, "Si": -0.57}, "charges_of_unlike_sites_e": {"Si1": -0.1, "Si2": -0.8}, "mean_basin_volumes_Å3": {"Zr": 13.4, "Rh": 18.7, "Si": 15.8}}, "structure": {"cell": {"a": 6.491, "c": 3.934}, "sites": [["Zr", "3f", 0.4266, 0, 0], ["Rh", "3g", 0.7537, 0, 0.5], ["Si", "1a", 0, 0, 0], ["Si", "2d", "1/3", "2/3", 0.5]], "relaxed_in": "r²SCAN", "starting_structure": "a calculated one from the Alexandria database"}, "ground_state": {"method": "r²SCAN", "program": "our DFT code", "energy_above_hull_meV_per_atom": 38, "magnetic_order": "none"}, "notes_on_the_results": {"notes": ["The remaining notes are on the crystal's structure and ground state.", "The crystal lies 38 meV per atom above another structure of this formula, one built by analogy with a form of ZrIrSi, in space group Pnma."]}, "run_times": {"this_property": ["Our DFT code, r²SCAN single point with Bader charges (9 atoms, 832 k-points): 61 s on 4 vCPUs (Intel Xeon)."]}}